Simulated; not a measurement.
{"formula": "YbHCl", "space_group": "P4/nmm", "property": "electric field gradients and quadrupole couplings", "method": {"name": "r²SCAN", "program": "dft", "known_error": "In our tests on 74 crystals, 83 quadrupole couplings of various elements lay typically 10% from the measured ones, and within 25% four times in five, though small ones can be far off."}, "notes": ["The gradients are for atoms at rest. Vzz is the tensor's principal value of largest size. A coupling is the size of eQVzz/h, for the isotope's tabulated quadrupole moment Q (Stone, IAEA, INDC(NDS)-0833, 2021).", "Spin–orbit coupling is left out, which can move the gradients at and beside Yb. In our tests it moved some heavy elements' by next to nothing, and Bi's in Bi₂Se₃ by over half.", "Our tests had no ²H.", "The remaining notes are on the crystal's structure and ground state.", "r²SCAN binds trivalent Yb too weakly, by about 0.6 eV for each Yb atom beyond its usual error, and divalent YbCl₂ by 0.4, in our tests against measurement.", "r²SCAN puts ytterbium's filled 4f states too high, so the real gap may be much wider than r²SCAN's.", "The ground state's two gaps alone don't show whether spin–orbit coupling has inverted the bands.", "With spin–orbit coupling a gap in r²SCAN is usually too narrow, unless the bands are inverted, so it needn't be nearer the real one than the gap without."], "values": {"sites": {"Yb": {"Vzz_1e21_V_per_m2": null}, "H": {"Vzz_1e21_V_per_m2": 0.028, "asymmetry": 0.0, "isotope": "2H", "quadrupole_coupling_size_MHz": 0.0019, "highest_NQR_line_MHz": 0.0014}, "Cl": {"Vzz_1e21_V_per_m2": -1.55, "asymmetry": 0.0, "Vzz_axis": "along c (towards a neighbouring Yb)", "isotope": "35Cl", "quadrupole_coupling_size_MHz": 3.06, "highest_NQR_line_MHz": 1.53}}}, "structure": {"origin_choice": 2, "cell": {"a": 3.76, "c": 6.861}, "sites": [["Yb", "2c", 0.25, 0.25, 0.1918], ["H", "2a", 0.75, 0.25, 0], ["Cl", "2c", 0.25, 0.25, 0.651]], "relaxed_in": "r²SCAN", "starting_structure": "a calculated one from the Materials Project"}, "ground_state": {"method": "r²SCAN", "program": "dft", "energy_above_hull_meV_per_atom": 0, "magnetic_order": "none"}, "notes_on_the_results": {"notes": ["In 10²¹ V/m², Vzz comes out as +4.35 (asymmetry 0.00) at Yb. That isn't given as a value, since the f shell may be partly filled, and this calculation can't be relied on for which of its orbitals are filled.", "By Löwdin's projections, Cl's p orbital along the axis of Vzz holds 1.79 electrons, and the two across it 1.78 each on average. These counts move charge from anions to cations, so they compare only between sites with like neighbours, and to about 0.03 electron. In our tests an imbalance of under 0.2 electron followed the gradient poorly."]}, "run_times": {"this_property": ["r²SCAN single point with electric field gradients (6 atoms, 384 k-points): 7 s on 4 vCPUs (AMD EPYC).", "r²SCAN single point (6 atoms, 384 k-points): 8 s on 4 vCPUs (AMD EPYC).", "Together these used 60 vCPU-seconds."]}}